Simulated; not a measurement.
{"material": "amorphous Sc₀.₇Zr₀.₃O₁.₆₅ on In₂AsP", "family": "amorphous insulators on silicon, germanium and other cubic channels", "design": {"channel": "In2AsP", "host": "Sc", "guest": "Zr", "share": 0.3, "nitrogen": 0}, "what": "one cell of amorphous Sc₀.₇Zr₀.₃O₁.₆₅", "formula": "Sc28Zr12O66", "method": "Quenched from the melt with the learned potential PET-MAD, which also gave the vibrations, and relaxed with its cell in r²SCAN (our DFT code). The gap with vibrations is from one snapshot, so its difference from the gap at rest is noisy. A gap is at Γ. It passes over one filled level for every 20 anions, and up to as many empty ones that are spread over fewer than ten atoms. The optical permittivity is from r²SCAN in VASP.", "check_against_measurements": {"summary": "This method failed its check, against internal photoemission from one group on 12 channels and photoemission from seven groups on silicon. Between channels, a change in the insulator's conduction edge over the channel's valence edge was 0.68 eV off (root mean square), where 0.5 was allowed and predicting no change gives 0.70. A change of insulator was 0.69 eV off for electrons, against 0.64, and 0.87 for holes, against 0.92. Without silica, both were about twice as far off as predicting no change. Against internal photoemission, the conduction edges of insulators other than silica lay 0.5 eV too low on silicon, on average, and 0.5 eV too high on germanium. Barriers for holes were 0.7 eV too high on average, and Al₂O₃'s and HfO₂'s on silicon 0.9 to 2.3 eV too high. Nine of the alloy channels weren't compared, SiGe among them. The channel's gap, which the barrier for electrons subtracts, is unchecked, as are the density, the permittivity and the bonds.", "properties": {}}, "caveats": ["By our own rule, a cell is partly crystallised if its cations' strongest Bragg peak is over half a perfect crystal's. Glassy ones have 0.15 to 0.4 of it, and some lie between.", "The hybrid's gaps of these glasses can miss those of real films by about 2 eV either way. Silica's is 9.9 eV against a measured 8.9 (Afanas'ev and Stesmans, 2000)."], "quench_ps": 13.8, "partly_crystallised": false, "density_g_cm3": 4.173, "optical_permittivity_zz": 4.25, "gap_ev": {"r2scan": 4.28, "hse06": 5.391, "dielectric_dependent_pbe0": 6.016, "dielectric_dependent_pbe0_with_vibrations": 5.614}, "cations": {"Sc": {"anions_around": 6.036, "median_bond_angstrom": 2.116}, "Zr": {"anions_around": 6.167, "median_bond_angstrom": 2.103}}, "largest_force_left_ev_angstrom": 0.036, "structure_from_learned_potential": {"lattice_angstrom": [[11.14, 0.0, 0.0], [0.0, 11.14, 0.0], [0.0, 0.0, 11.14]], "sites_fractional": [["O", 0.2102, 0.5367, 0.4537], ["Sc", 0.0395, 0.1922, 0.3084], ["Sc", 0.2383, 0.5771, 0.2764], ["Zr", 0.1237, 0.7754, 0.691], ["Sc", 0.4733, 0.1116, 0.9962], ["Sc", 0.9358, 0.5084, 0.7585], ["O", 0.716, 0.7106, 0.1654], ["O", 0.5727, 0.8727, 0.6866], ["O", 0.4934, 0.7917, 0.2105], ["O", 0.3353, 0.1997, 0.9161], ["O", 0.9569, 0.1019, 0.472], ["O", 0.4307, 0.997, 0.8144], ["Zr", 0.0378, 0.2249, 0.8806], ["Zr", 0.7757, 0.1387, 0.0788], ["O", 0.8019, 0.9545, 0.0759], ["Zr", 0.4824, 0.8113, 0.8348], ["Sc", 0.8265, 0.0141, 0.3605], ["Sc", 0.838, 0.6707, 0.3082], ["Sc", 0.6237, 0.8511, 0.4952], ["Sc", 0.2813, 0.322, 0.0596], ["O", 0.8981, 0.8481, 0.3031], ["O", 0.4379, 0.191, 0.6455], ["O", 0.3217, 0.4409, 0.9214], ["O", 0.2435, 0.7633, 0.3023], ["O", 0.9546, 0.5366, 0.9548], ["Sc", 0.5911, 0.3952, 0.0195], ["Sc", 0.4144, 0.0098, 0.6217], ["O", 0.4509, 0.7765, 0.475], ["O", 0.1299, 0.6018, 0.1193], ["Zr", 0.8902, 0.0072, 0.6367], ["O", 0.6033, 0.0678, 0.1281], ["O", 0.6865, 0.6877, 0.4125], ["Zr", 0.0297, 0.543, 0.4826], ["O", 0.177, 0.2852, 0.7546], ["O", 0.3462, 0.4715, 0.6807], ["Sc", 0.1366, 0.0132, 0.509], ["O", 0.9018, 0.7595, 0.9814], ["Sc", 0.4677, 0.3944, 0.2644], ["Sc", 0.7248, 0.2705, 0.7762], ["O", 0.1205, 0.0679, 0.9603], ["O", 0.7287, 0.3136, 0.1178], ["O", 0.7779, 0.5511, 0.6907], ["O", 0.7833, 0.9283, 0.5194], ["Sc", 0.7969, 0.3801, 0.2799], ["Sc", 0.6706, 0.9967, 0.8062], ["O", 0.5482, 0.3539, 0.8326], ["O", 0.1656, 0.2013, 0.4631], ["O", 0.6925, 0.5156, 0.9251], ["O", 0.8964, 0.1295, 0.9481], ["Sc", 0.3098, 0.1567, 0.3576], ["O", 0.9982, 0.4123, 0.604], ["O", 0.8969, 0.3308, 0.8102], ["O", 0.0835, 0.8565, 0.8487], ["O", 0.8929, 0.1292, 0.2225], ["O", 0.6389, 0.4432, 0.351], ["O", 0.5399, 0.5105, 0.1409], ["O", 0.3417, 0.9848, 0.0272], ["Sc", 0.5627, 0.0924, 0.3053], ["O", 0.6617, 0.9347, 0.3118], ["Sc", 0.5679, 0.6375, 0.2677], ["Sc", 0.0174, 0.4603, 0.1144], ["O", 0.5456, 0.57, 0.5909], ["O", 0.6672, 0.3516, 0.621], ["O", 0.0152, 0.1238, 0.7099], ["Sc", 0.603, 0.2068, 0.5315], ["O", 0.6009, 0.8749, 0.9485], ["O", 0.0075, 0.6515, 0.6183], ["O", 0.3091, 0.0028, 0.4677], ["O", 0.3865, 0.0322, 0.2526], ["O", 0.2914, 0.4179, 0.2115], ["O", 0.1992, 0.1888, 0.2045], ["Sc", 0.077, 0.2589, 0.609], ["Zr", 0.3837, 0.6062, 0.5278], ["Sc", 0.3792, 0.8686, 0.3377], ["Zr", 0.2457, 0.9681, 0.8681], ["O", 0.3059, 0.7836, 0.8774], ["O", 0.0973, 0.328, 0.0154], ["O", 0.8567, 0.5131, 0.4185], ["O", 0.4868, 0.6329, 0.827], ["O", 0.124, 0.6194, 0.8149], ["O", 0.2852, 0.7018, 0.6503], ["O", 0.7241, 0.1197, 0.675], ["O", 0.9902, 0.3586, 0.2773], ["O", 0.6499, 0.146, 0.9111], ["Sc", 0.067, 0.6966, 0.9731], ["Sc", 0.9437, 0.9369, 0.9578], ["Sc", 0.7007, 0.5165, 0.5127], ["Zr", 0.6449, 0.8753, 0.1348], ["O", 0.4631, 0.2764, 0.1018], ["O", 0.0927, 0.8704, 0.0925], ["O", 0.7077, 0.177, 0.3804], ["O", 0.4658, 0.2431, 0.3774], ["O", 0.853, 0.527, 0.1768], ["O", 0.0279, 0.8899, 0.5824], ["Sc", 0.208, 0.0242, 0.1347], ["Sc", 0.6112, 0.5158, 0.7593], ["O", 0.5428, 0.0266, 0.4911], ["O", 0.8371, 0.9383, 0.7973], ["Sc", 0.8019, 0.6142, 0.0228], ["Zr", 0.3672, 0.3059, 0.7712], ["Zr", 0.3048, 0.584, 0.817], ["Zr", 0.0708, 0.8206, 0.2624], ["O", 0.4174, 0.5632, 0.3484], ["O", 0.2344, 0.9564, 0.6813], ["O", 0.1228, 0.9889, 0.3155], ["O", 0.027, 0.6523, 0.3312]]}, "structure_after_r2scan": {"lattice_angstrom": [[11.252, -0.081, -0.194], [-0.081, 11.09, -0.174], [-0.194, -0.174, 10.88]], "sites_fractional": [["O", 0.2192, 0.551, 0.4376], ["Sc", 0.0486, 0.204, 0.3165], ["Sc", 0.257, 0.5879, 0.2617], ["Zr", 0.1307, 0.7672, 0.6831], ["Sc", 0.4635, 0.1055, 0.9921], ["Sc", 0.9506, 0.5121, 0.7324], ["O", 0.7149, 0.7031, 0.1484], ["O", 0.5724, 0.8832, 0.6863], ["O", 0.5008, 0.7972, 0.2104], ["O", 0.3055, 0.184, 0.9068], ["O", 0.9514, 0.1136, 0.4953], ["O", 0.4278, 0.9957, 0.8229], ["Zr", 0.0486, 0.2198, 0.8827], ["Zr", 0.7696, 0.1457, 0.0783], ["O", 0.8064, 0.9648, 0.0741], ["Zr", 0.4785, 0.8067, 0.8285], ["Sc", 0.8273, 0.028, 0.3674], ["Sc", 0.8369, 0.6752, 0.2965], ["Sc", 0.6252, 0.8596, 0.4909], ["Sc", 0.2777, 0.3199, 0.0621], ["O", 0.8911, 0.8545, 0.2992], ["O", 0.4275, 0.1849, 0.6414], ["O", 0.3054, 0.4374, 0.924], ["O", 0.2425, 0.7767, 0.2987], ["O", 0.9598, 0.5285, 0.9448], ["Sc", 0.5803, 0.3754, 0.0121], ["Sc", 0.4153, 0.002, 0.6238], ["O", 0.4508, 0.783, 0.4822], ["O", 0.1435, 0.5941, 0.1079], ["Zr", 0.8967, 0.9967, 0.6484], ["O", 0.5978, 0.0627, 0.1239], ["O", 0.6873, 0.6969, 0.4072], ["Zr", 0.0383, 0.5277, 0.4479], ["O", 0.1606, 0.2993, 0.751], ["O", 0.3428, 0.4705, 0.6749], ["Sc", 0.1378, 0.0218, 0.5305], ["O", 0.9026, 0.7469, 0.9833], ["Sc", 0.4747, 0.3938, 0.2651], ["Sc", 0.7586, 0.2722, 0.7991], ["O", 0.1026, 0.0597, 0.9744], ["O", 0.706, 0.3062, 0.1371], ["O", 0.7839, 0.5599, 0.6923], ["O", 0.7866, 0.9295, 0.5208], ["Sc", 0.7945, 0.3785, 0.2869], ["Sc", 0.6717, 0.9996, 0.8106], ["O", 0.5082, 0.3569, 0.8365], ["O", 0.1625, 0.2086, 0.4793], ["O", 0.7137, 0.449, 0.9076], ["O", 0.8773, 0.178, 0.9397], ["Sc", 0.3132, 0.1644, 0.3803], ["O", 0.9881, 0.413, 0.5727], ["O", 0.9276, 0.3207, 0.7688], ["O", 0.0828, 0.8487, 0.8455], ["O", 0.8871, 0.1576, 0.2342], ["O", 0.6421, 0.45, 0.3495], ["O", 0.5369, 0.5046, 0.1273], ["O", 0.3316, 0.9847, 0.0345], ["Sc", 0.5602, 0.0993, 0.3039], ["O", 0.6666, 0.9456, 0.3115], ["Sc", 0.5717, 0.6371, 0.2544], ["Sc", 0.0207, 0.4629, 0.1161], ["O", 0.549, 0.5644, 0.5876], ["O", 0.669, 0.3474, 0.6473], ["O", 0.0432, 0.0975, 0.7195], ["Sc", 0.6068, 0.2049, 0.5474], ["O", 0.6019, 0.8719, 0.9454], ["O", 0.0209, 0.6418, 0.598], ["O", 0.3026, 0.0042, 0.4725], ["O", 0.3815, 0.0408, 0.2614], ["O", 0.2998, 0.4182, 0.2145], ["O", 0.2004, 0.193, 0.2185], ["Sc", 0.0408, 0.2554, 0.6134], ["Zr", 0.3876, 0.6087, 0.5269], ["Sc", 0.383, 0.875, 0.3404], ["Zr", 0.2382, 0.9705, 0.8721], ["O", 0.309, 0.781, 0.8839], ["O", 0.0953, 0.3227, 0.0294], ["O", 0.8532, 0.5268, 0.4083], ["O", 0.4939, 0.627, 0.834], ["O", 0.1276, 0.6148, 0.8064], ["O", 0.2988, 0.7039, 0.6562], ["O", 0.7351, 0.1179, 0.685], ["O", 0.0104, 0.3815, 0.2986], ["O", 0.6418, 0.1562, 0.9158], ["Sc", 0.0703, 0.6893, 0.9694], ["Sc", 0.9455, 0.9208, 0.9659], ["Sc", 0.7093, 0.5419, 0.5129], ["Zr", 0.6511, 0.875, 0.1331], ["O", 0.4545, 0.2664, 0.0993], ["O", 0.0882, 0.8643, 0.1], ["O", 0.7068, 0.1814, 0.3948], ["O", 0.4718, 0.2505, 0.3847], ["O", 0.8513, 0.5152, 0.1635], ["O", 0.0298, 0.8843, 0.5745], ["Sc", 0.2043, 0.0257, 0.1479], ["Sc", 0.6051, 0.4918, 0.7529], ["O", 0.5376, 0.0259, 0.486], ["O", 0.8374, 0.9366, 0.8083], ["Sc", 0.8037, 0.5913, 0.004], ["Zr", 0.3466, 0.3013, 0.7629], ["Zr", 0.3086, 0.5797, 0.8214], ["Zr", 0.0649, 0.8304, 0.2741], ["O", 0.4281, 0.572, 0.3421], ["O", 0.2392, 0.9438, 0.6824], ["O", 0.1071, 0.0045, 0.3253], ["O", 0.0215, 0.6553, 0.3124]]}, "run_times": ["r²SCAN and HSE06 on the channel's crystal in our DFT code (8 atoms): 118 s on 16 vCPUs (AMD EPYC).", "melt, quench and vibrations of the glass with PET-MAD, 6 runs (106 atoms): 1,448 to 1,593 s each on 4 vCPUs (AMD EPYC, Intel Xeon).", "r²SCAN relaxation of the glass in our DFT code, 6 runs (106 atoms): 140 to 406 s each on 16 vCPUs (AMD EPYC, Intel Xeon).", "levels of the glass in our DFT code, once with HSE06 and twice with dielectric-dependent PBE0, 6 runs (106 atoms): 230 to 471 s each on 16 vCPUs (AMD EPYC, Intel Xeon).", "melt and quench of the insulator on the channel with PET-MAD, 10 runs (251 atoms): 441 to 1,296 s each on 16 vCPUs (AMD EPYC, Intel Xeon).", "r²SCAN relaxation of the stack in our DFT code, 10 runs (251 atoms): 242 to 664 s each on 16 vCPUs (AMD EPYC, Intel Xeon)."]}